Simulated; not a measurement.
{"material": "amorphous Zr₀.₆Si₀.₄O₁.₇₁N₀.₁₉ on 4H-SiC", "family": "amorphous insulators on GaN and silicon carbide", "design": {"channel": "4H-SiC", "host": "Zr", "guest": "Si", "share": 0.4, "nitrogen": 0.1}, "what": "one periodic stack of amorphous Zr₀.₆Si₀.₄O₁.₇₁N₀.₁₉ and 4H-SiC(0001), with two interfaces", "formula": "Zr21C120H24N8O70Si134", "method": "Quenched from the melt with the learned potential PET-MAD, and partly relaxed in r²SCAN with the channel's inner planes held. The barriers use this stack's line-up, HSE06 edges for the channel, and dielectric-dependent PBE0 edges for the vibrating glass. The channel is two mirrored halves, whose backs are capped with hydrogen and face each other across a gap.", "check_against_measurements": {"summary": "Barriers for holes were compared with 18 photoemission values from three groups, mostly of simple oxides on GaN. A change of insulator within one group's values was 0.63 eV off, against 1.03 eV for predicting no change, but among the metal oxides alone it was hardly better than predicting no change. Barriers for electrons failed the same check (1.6 eV off, no better than no change), and oxynitrides, the interface's own dipole and the other properties are unchecked.", "properties": {"barrier for holes": {"bar": "missed, with an error in a change of 0.63 eV, where 0.5 was allowed and predicting no change gives 1.03", "least_change_taken_as_resolved": "0.65 eV"}}, "failed": {"barrier for electrons": "an error in a change of 1.63 eV, against a bar of 0.50 and 1.60 for predicting no change"}}, "known_limit": "Against 12 measured cases on GaN and SiC, ten of this method's conduction edges were within about 0.8 eV, as often high as low. MgO's was about 3 eV too low, and that of an oxide of Al and Ti 1.5 eV too high. So a change in the barrier for electrons between insulators was no better than predicting none.", "caveats": ["By our own rule, a cell is partly crystallised if its cations' strongest Bragg peak is over half a perfect crystal's. Glassy ones have 0.15 to 0.4 of it, and some lie between.", "The hybrid's gaps of these glasses can miss those of real films by about 2 eV either way. Silica's is 9.9 eV against a measured 8.9 (Afanas'ev and Stesmans, 2000), and MgO's barriers on GaN are 2.3 eV for holes and 0.1 for electrons, against a measured 1.2 and 2.8 (Supardan and colleagues, 2019)."], "quench_ps": 13.8, "partly_crystallised": false, "strongest_bragg_peak_of_the_cations": 0.3, "barriers_ev": {"electrons": 0.664, "holes": 2.258}, "r2scan_gap_at_one_k_point_ev": 2.675, "largest_force_left_ev_angstrom": 0.043, "structure_from_learned_potential": {"lattice_angstrom": [[9.228, 5.328, 0.0], [-9.228, 5.328, 0.0], [0.0, 0.0, 45.823]], "sites_fractional": [["Si", 0.0039, 0.5025, 0.5977], ["Si", 0.1679, 0.8382, 0.5978], ["Si", 0.001, 0.0032, 0.5975], ["Si", 0.1694, 0.3362, 0.5972], ["Si", 0.3343, 0.671, 0.599], ["Si", 0.3339, 0.1691, 0.5987], ["Si", 0.4986, 0.5006, 0.5971], ["Si", 0.667, 0.8362, 0.5979], ["Si", 0.501, 0.0045, 0.6001], ["Si", 0.6673, 0.3377, 0.5983], ["Si", 0.8344, 0.671, 0.5977], ["Si", 0.8378, 0.1698, 0.5983], ["C", 0.168, 0.6704, 0.5846], ["C", 0.335, 0.0028, 0.5847], ["C", 0.1681, 0.1688, 0.5842], ["C", 0.3344, 0.5047, 0.5843], ["C", 0.5007, 0.837, 0.5851], ["C", 0.5004, 0.3346, 0.5841], ["C", 0.6669, 0.6694, 0.5842], ["C", 0.8333, 0.0023, 0.5841], ["C", 0.6692, 0.1702, 0.5856], ["C", 0.8359, 0.5033, 0.5849], ["C", 0.001, 0.836, 0.5843], ["C", 0.0011, 0.3356, 0.584], ["Si", 0.1671, 0.6674, 0.5432], ["Si", 0.3338, 0.0004, 0.5435], ["Si", 0.1671, 0.1669, 0.5432], ["Si", 0.3335, 0.5011, 0.5432], ["Si", 0.4999, 0.834, 0.5436], ["Si", 0.4998, 0.3331, 0.5431], ["Si", 0.6666, 0.6673, 0.5431], ["Si", 0.833, 0.0005, 0.543], ["Si", 0.6669, 0.167, 0.5437], ["Si", 0.8337, 0.5004, 0.5433], ["Si", 0.0002, 0.8337, 0.5431], ["Si", 0.9998, 0.3335, 0.543], ["C", 0.1667, 0.5, 0.5295], ["C", 0.3333, 0.8333, 0.5295], ["C", 0.1667, 1.0, 0.5295], ["C", 0.3333, 0.3333, 0.5295], ["C", 0.5, 0.6667, 0.5295], ["C", 0.5, 0.1667, 0.5295], ["C", 0.6667, 0.5, 0.5295], ["C", 0.8333, 0.8333, 0.5295], ["C", 0.6667, 1.0, 0.5295], ["C", 0.8333, 0.3333, 0.5295], ["C", 0.0, 0.6667, 0.5295], ["C", 0.0, 0.1667, 0.5295], ["Si", 0.1667, 0.5, 0.4882], ["Si", 0.3333, 0.8333, 0.4882], ["Si", 0.1667, 1.0, 0.4882], ["Si", 0.3333, 0.3333, 0.4882], ["Si", 0.5, 0.6667, 0.4882], ["Si", 0.5, 0.1667, 0.4882], ["Si", 0.6667, 0.5, 0.4882], ["Si", 0.8333, 0.8333, 0.4882], ["Si", 0.6667, 1.0, 0.4882], ["Si", 0.8333, 0.3333, 0.4882], ["Si", 0.0, 0.6667, 0.4882], ["Si", 0.0, 0.1667, 0.4882], ["C", 0.1667, 0.6667, 0.4744], ["C", 0.3333, 0.0, 0.4744], ["C", 0.1667, 0.1667, 0.4744], ["C", 0.3333, 0.5, 0.4744], ["C", 0.5, 0.8333, 0.4744], ["C", 0.5, 0.3333, 0.4744], ["C", 0.6667, 0.6667, 0.4744], ["C", 0.8333, 0.0, 0.4744], ["C", 0.6667, 0.1667, 0.4744], ["C", 0.8333, 0.5, 0.4744], ["C", 0.0, 0.8333, 0.4744], ["C", 0.0, 0.3333, 0.4744], ["Si", 0.1667, 0.6667, 0.4332], ["Si", 0.3333, 0.0, 0.4332], ["Si", 0.1667, 0.1667, 0.4332], ["Si", 0.3333, 0.5, 0.4332], ["Si", 0.5, 0.8333, 0.4332], ["Si", 0.5, 0.3333, 0.4332], ["Si", 0.6667, 0.6667, 0.4332], ["Si", 0.8333, 0.0, 0.4332], ["Si", 0.6667, 0.1667, 0.4332], ["Si", 0.8333, 0.5, 0.4332], ["Si", 0.0, 0.8333, 0.4332], ["Si", 0.0, 0.3333, 0.4332], ["C", 1.0, 0.5, 0.4196], ["C", 0.1667, 0.8333, 0.4196], ["C", 0.0, 0.0, 0.4196], ["C", 0.1667, 0.3333, 0.4196], ["C", 0.3333, 0.6667, 0.4196], ["C", 0.3333, 0.1667, 0.4196], ["C", 0.5, 0.5, 0.4196], ["C", 0.6667, 0.8333, 0.4196], ["C", 0.5, 1.0, 0.4196], ["C", 0.6667, 0.3333, 0.4196], ["C", 0.8333, 0.6667, 0.4196], ["C", 0.8333, 0.1667, 0.4196], ["Si", 1.0, 0.5, 0.3783], ["Si", 0.1667, 0.8333, 0.3783], ["Si", 0.0, 0.0, 0.3783], ["Si", 0.1667, 0.3333, 0.3783], ["Si", 0.3333, 0.6667, 0.3783], ["Si", 0.3333, 0.1667, 0.3783], ["Si", 0.5, 0.5, 0.3783], ["Si", 0.6667, 0.8333, 0.3783], ["Si", 0.5, 1.0, 0.3783], ["Si", 0.6667, 0.3333, 0.3783], ["Si", 0.8333, 0.6667, 0.3783], ["Si", 0.8333, 0.1667, 0.3783], ["C", 0.1667, 0.6667, 0.3645], ["C", 0.3333, 0.0, 0.3645], ["C", 0.1667, 0.1667, 0.3645], ["C", 0.3333, 0.5, 0.3645], ["C", 0.5, 0.8333, 0.3645], ["C", 0.5, 0.3333, 0.3645], ["C", 0.6667, 0.6667, 0.3645], ["C", 0.8333, 0.0, 0.3645], ["C", 0.6667, 0.1667, 0.3645], ["C", 0.8333, 0.5, 0.3645], ["C", 0.0, 0.8333, 0.3645], ["C", 0.0, 0.3333, 0.3645], ["H", 0.1667, 0.6667, 0.3411], ["H", 0.3333, 0.0, 0.3411], ["H", 0.1667, 0.1667, 0.3411], ["H", 0.3333, 0.5, 0.3411], ["H", 0.5, 0.8333, 0.3411], ["H", 0.5, 0.3333, 0.3411], ["H", 0.6667, 0.6667, 0.3411], ["H", 0.8333, 0.0, 0.3411], ["H", 0.6667, 0.1667, 0.3411], ["H", 0.8333, 0.5, 0.3411], ["H", 0.0, 0.8333, 0.3411], ["H", 0.0, 0.3333, 0.3411], ["Si", 0.0004, 0.5031, 0.9983], ["Si", 0.165, 0.8314, 0.0], ["Si", 0.9978, 0.0005, 0.0003], ["Si", 0.1648, 0.3363, 0.0028], ["Si", 0.3332, 0.6682, 0.0006], ["Si", 0.3262, 0.1637, 0.0016], ["Si", 0.4979, 0.4994, 0.9991], ["Si", 0.6639, 0.8319, 1.0], ["Si", 0.5001, 0.0074, 0.998], ["Si", 0.6687, 0.3311, 0.9978], ["Si", 0.8327, 0.6667, 0.0003], ["Si", 0.8398, 0.1726, 0.9985], ["C", 0.1656, 0.6664, 0.0138], ["C", 0.3314, 0.999, 0.0136], ["C", 0.1623, 0.1678, 0.0151], ["C", 0.3342, 0.5019, 0.0141], ["C", 0.4993, 0.8378, 0.0129], ["C", 0.5004, 0.3323, 0.0123], ["C", 0.6647, 0.6653, 0.0134], ["C", 0.8313, 0.0015, 0.0128], ["C", 0.6694, 0.1674, 0.0124], ["C", 0.832, 0.4987, 0.0128], ["C", 0.9999, 0.8344, 0.0136], ["C", 0.9994, 0.3373, 0.0144], ["Si", 0.1662, 0.6663, 0.0549], ["Si", 0.3332, 0.9993, 0.0548], ["Si", 0.1656, 0.1666, 0.0557], ["Si", 0.3338, 0.5006, 0.0552], ["Si", 0.4999, 0.8348, 0.0545], ["Si", 0.5009, 0.3336, 0.0543], ["Si", 0.6661, 0.666, 0.0547], ["Si", 0.8328, 0.0006, 0.0545], ["Si", 0.6673, 0.1667, 0.0542], ["Si", 0.8329, 0.4992, 0.0544], ["Si", 0.0002, 0.8336, 0.0549], ["Si", 0.9994, 0.3342, 0.0552], ["C", 0.1667, 0.5, 0.0686], ["C", 0.3333, 0.8333, 0.0686], ["C", 0.1667, 1.0, 0.0686], ["C", 0.3333, 0.3333, 0.0686], ["C", 0.5, 0.6667, 0.0686], ["C", 0.5, 0.1667, 0.0686], ["C", 0.6667, 0.5, 0.0686], ["C", 0.8333, 0.8333, 0.0686], ["C", 0.6667, 1.0, 0.0686], ["C", 0.8333, 0.3333, 0.0686], ["C", 0.0, 0.6667, 0.0686], ["C", 0.0, 0.1667, 0.0686], ["Si", 0.1667, 0.5, 0.1099], ["Si", 0.3333, 0.8333, 0.1099], ["Si", 0.1667, 1.0, 0.1099], ["Si", 0.3333, 0.3333, 0.1099], ["Si", 0.5, 0.6667, 0.1099], ["Si", 0.5, 0.1667, 0.1099], ["Si", 0.6667, 0.5, 0.1099], ["Si", 0.8333, 0.8333, 0.1099], ["Si", 0.6667, 1.0, 0.1099], ["Si", 0.8333, 0.3333, 0.1099], ["Si", 0.0, 0.6667, 0.1099], ["Si", 0.0, 0.1667, 0.1099], ["C", 0.1667, 0.6667, 0.1237], ["C", 0.3333, 0.0, 0.1237], ["C", 0.1667, 0.1667, 0.1237], ["C", 0.3333, 0.5, 0.1237], ["C", 0.5, 0.8333, 0.1237], ["C", 0.5, 0.3333, 0.1237], ["C", 0.6667, 0.6667, 0.1237], ["C", 0.8333, 0.0, 0.1237], ["C", 0.6667, 0.1667, 0.1237], ["C", 0.8333, 0.5, 0.1237], ["C", 0.0, 0.8333, 0.1237], ["C", 0.0, 0.3333, 0.1237], ["Si", 0.1667, 0.6667, 0.1649], ["Si", 0.3333, 0.0, 0.1649], ["Si", 0.1667, 0.1667, 0.1649], ["Si", 0.3333, 0.5, 0.1649], ["Si", 0.5, 0.8333, 0.1649], ["Si", 0.5, 0.3333, 0.1649], ["Si", 0.6667, 0.6667, 0.1649], ["Si", 0.8333, 0.0, 0.1649], ["Si", 0.6667, 0.1667, 0.1649], ["Si", 0.8333, 0.5, 0.1649], ["Si", 0.0, 0.8333, 0.1649], ["Si", 0.0, 0.3333, 0.1649], ["C", 1.0, 0.5, 0.1785], ["C", 0.1667, 0.8333, 0.1785], ["C", 0.0, 0.0, 0.1785], ["C", 0.1667, 0.3333, 0.1785], ["C", 0.3333, 0.6667, 0.1785], ["C", 0.3333, 0.1667, 0.1785], ["C", 0.5, 0.5, 0.1785], ["C", 0.6667, 0.8333, 0.1785], ["C", 0.5, 1.0, 0.1785], ["C", 0.6667, 0.3333, 0.1785], ["C", 0.8333, 0.6667, 0.1785], ["C", 0.8333, 0.1667, 0.1785], ["Si", 1.0, 0.5, 0.2198], ["Si", 0.1667, 0.8333, 0.2198], ["Si", 0.0, 0.0, 0.2198], ["Si", 0.1667, 0.3333, 0.2198], ["Si", 0.3333, 0.6667, 0.2198], ["Si", 0.3333, 0.1667, 0.2198], ["Si", 0.5, 0.5, 0.2198], ["Si", 0.6667, 0.8333, 0.2198], ["Si", 0.5, 1.0, 0.2198], ["Si", 0.6667, 0.3333, 0.2198], ["Si", 0.8333, 0.6667, 0.2198], ["Si", 0.8333, 0.1667, 0.2198], ["C", 0.1667, 0.6667, 0.2336], ["C", 0.3333, 0.0, 0.2336], ["C", 0.1667, 0.1667, 0.2336], ["C", 0.3333, 0.5, 0.2336], ["C", 0.5, 0.8333, 0.2336], ["C", 0.5, 0.3333, 0.2336], ["C", 0.6667, 0.6667, 0.2336], ["C", 0.8333, 0.0, 0.2336], ["C", 0.6667, 0.1667, 0.2336], ["C", 0.8333, 0.5, 0.2336], ["C", 0.0, 0.8333, 0.2336], ["C", 0.0, 0.3333, 0.2336], ["H", 0.1667, 0.6667, 0.2569], ["H", 0.3333, 0.0, 0.2569], ["H", 0.1667, 0.1667, 0.2569], ["H", 0.3333, 0.5, 0.2569], ["H", 0.5, 0.8333, 0.2569], ["H", 0.5, 0.3333, 0.2569], ["H", 0.6667, 0.6667, 0.2569], ["H", 0.8333, 0.0, 0.2569], ["H", 0.6667, 0.1667, 0.2569], ["H", 0.8333, 0.5, 0.2569], ["H", 0.0, 0.8333, 0.2569], ["H", 0.0, 0.3333, 0.2569], ["Si", 0.3156, 0.7659, 0.8304], ["O", 0.8255, 0.6692, 0.6336], ["O", 0.213, 0.0573, 0.8135], ["O", 0.1637, 0.8397, 0.6342], ["O", 0.4416, 0.8998, 0.8489], ["Si", 0.0564, 0.0662, 0.7093], ["Zr", 0.3419, 0.8262, 0.9399], ["O", 0.8428, 0.6664, 0.965], ["O", 0.761, 0.9123, 0.7613], ["O", 0.8582, 0.4542, 0.7351], ["O", 0.8281, 0.7768, 0.8636], ["O", 0.6139, 0.6283, 0.7421], ["Zr", 0.5972, 0.9701, 0.8787], ["O", 0.0192, 0.5052, 0.7994], ["O", 0.0361, 0.1799, 0.6866], ["O", 0.2683, 0.8258, 0.8025], ["Zr", 0.214, 0.9456, 0.7794], ["O", 0.3572, 0.5489, 0.7201], ["O", 0.2887, 0.4049, 0.8473], ["O", 0.1621, 0.6407, 0.7412], ["O", 0.5341, 0.8146, 0.7183], ["O", 0.308, 0.8309, 0.6813], ["O", 0.6683, 0.348, 0.6343], ["O", 0.3378, 0.6756, 0.9645], ["O", 0.4723, 0.2551, 0.9283], ["Zr", 0.8437, 0.9845, 0.6624], ["O", 0.1538, 0.5243, 0.6887], ["O", 0.1908, 0.7466, 0.9068], ["O", 0.363, 0.3756, 0.8987], ["N", 0.1589, 0.0105, 0.6943], ["O", 0.6748, 0.4165, 0.6901], ["Si", 0.5715, 0.1785, 0.9385], ["Zr", 0.1274, 0.4281, 0.8213], ["Zr", 0.1209, 0.6767, 0.6638], ["O", 0.4847, 0.1344, 0.6955], ["Si", 0.7849, 0.6248, 0.8799], ["O", 0.9431, 0.6203, 0.687], ["Zr", 0.649, 0.7607, 0.924], ["O", 0.5567, 0.7242, 0.8749], ["N", 0.6875, 0.0181, 0.6809], ["Si", 0.1883, 0.031, 0.8481], ["N", 0.5054, 0.012, 0.6378], ["Si", 0.5032, 0.1474, 0.732], ["O", 0.596, 0.6194, 0.8051], ["O", 0.1579, 0.3432, 0.966], ["Si", 0.9926, 0.9885, 0.9301], ["O", 0.516, 0.8518, 0.9154], ["O", 0.1387, 0.8695, 0.8589], ["Si", 0.5271, 0.6599, 0.7166], ["Si", 0.1974, 0.5315, 0.724], ["Si", 0.1033, 0.719, 0.8756], ["N", 0.4906, 0.0242, 0.9599], ["Zr", 0.1394, 0.2856, 0.8819], ["O", 0.7217, 0.6222, 0.9126], ["Zr", 0.7165, 0.997, 0.7272], ["O", 0.1009, 0.1279, 0.7434], ["O", 0.3333, 0.3626, 0.7679], ["N", 0.8585, 0.3263, 0.6847], ["O", 0.771, 0.5626, 0.7788], ["O", 0.1666, 0.3408, 0.6323], ["Si", 0.8392, 0.457, 0.7007], ["O", 0.6357, 0.4891, 0.8634], ["Zr", 0.9735, 0.5865, 0.7663], ["O", 0.634, 0.117, 0.7394], ["Zr", 0.3193, 0.3144, 0.9412], ["O", 0.021, 0.5054, 0.634], ["Zr", 0.0351, 0.3384, 0.6633], ["O", 0.6557, 0.813, 0.9647], ["O", 0.8819, 0.9065, 0.8157], ["O", 0.119, 0.1452, 0.9175], ["O", 0.1761, 0.6581, 0.8517], ["O", 0.5935, 0.6584, 0.6847], ["Zr", 0.2992, 0.0228, 0.6667], ["O", 0.0871, 0.273, 0.7925], ["N", 0.0054, 0.4996, 0.9602], ["O", 0.1643, 0.8139, 0.964], ["O", 0.9913, 0.002, 0.9651], ["O", 0.0158, 0.3191, 0.8549], ["N", 0.603, 0.1547, 0.9013], ["O", 0.5005, 0.494, 0.6326], ["O", 0.0252, 0.8644, 0.9204], ["Zr", 0.5511, 0.4588, 0.7683], ["O", 0.8522, 0.1739, 0.6351], ["Zr", 0.9726, 0.6653, 0.9343], ["O", 0.7798, 0.0046, 0.8591], ["Zr", 0.4906, 0.5818, 0.8438], ["O", 0.4755, 0.4886, 0.9633], ["O", 0.8764, 0.2032, 0.9626], ["Zr", 0.6624, 0.1984, 0.6663], ["O", 0.3301, 0.1621, 0.634], ["O", 0.0688, 0.3625, 0.9154], ["O", 0.6685, 0.8428, 0.6345], ["O", 0.5429, 0.3036, 0.7448], ["O", 0.8307, 0.9416, 0.9166], ["Si", 0.1605, 0.2838, 0.7611], ["Zr", 0.5056, 0.2884, 0.8856], ["O", 0.9866, 0.9979, 0.6326], ["Zr", 0.4932, 0.8473, 0.6631], ["O", 0.0533, 0.0602, 0.8587], ["Si", 0.0177, 0.3544, 0.949], ["O", 0.6743, 0.3118, 0.9618], ["O", 0.3546, 0.643, 0.8201], ["O", 0.3362, 0.1477, 0.864], ["O", 0.1109, 0.3726, 0.7392], ["N", 0.9311, 0.6077, 0.8863], ["O", 0.3354, 0.6849, 0.6349], ["Si", 0.8783, 0.9359, 0.8499], ["O", 0.8779, 0.9453, 0.7066], ["Zr", 0.7945, 0.7744, 0.7828], ["Zr", 0.6606, 0.5425, 0.6592], ["O", 0.3551, 0.0313, 0.7482], ["O", 0.2952, 0.1562, 0.9671], ["O", 0.0079, 0.8035, 0.7696]]}, "structure_after_r2scan": {"lattice_angstrom": [[9.228, 5.328, 0.0], [-9.228, 5.328, 0.0], [0.0, 0.0, 45.823]], "sites_fractional": [["Si", 0.0041, 0.5004, 0.5979], ["Si", 0.1672, 0.8354, 0.5977], ["Si", 0.0012, 0.0011, 0.5973], ["Si", 0.17, 0.3344, 0.5972], ["Si", 0.3343, 0.6683, 0.5988], ["Si", 0.3337, 0.1669, 0.5988], ["Si", 0.4996, 0.4985, 0.5972], ["Si", 0.6667, 0.8332, 0.5977], ["Si", 0.5007, 0.0021, 0.6], ["Si", 0.6674, 0.3354, 0.5981], ["Si", 0.8345, 0.6687, 0.5978], ["Si", 0.838, 0.1676, 0.5982], ["C", 0.168, 0.6683, 0.5846], ["C", 0.3346, 0.0006, 0.5848], ["C", 0.1683, 0.1671, 0.5842], ["C", 0.3352, 0.5027, 0.5844], ["C", 0.5008, 0.835, 0.5851], ["C", 0.5004, 0.3324, 0.5842], ["C", 0.6673, 0.6674, 0.5843], ["C", 0.8333, 0.0002, 0.5842], ["C", 0.6694, 0.1682, 0.5857], ["C", 0.8361, 0.5014, 0.585], ["C", 0.0009, 0.8341, 0.5843], ["C", 0.0015, 0.3338, 0.5841], ["Si", 0.167, 0.667, 0.5433], ["Si", 0.3337, 1.0, 0.5435], ["Si", 0.1671, 0.1666, 0.5432], ["Si", 0.3338, 0.5008, 0.5432], ["Si", 0.4999, 0.8337, 0.5436], ["Si", 0.4997, 0.3327, 0.5432], ["Si", 0.6667, 0.6669, 0.5431], ["Si", 0.833, 0.0001, 0.5431], ["Si", 0.667, 0.1666, 0.5437], ["Si", 0.8339, 0.5001, 0.5434], ["Si", 0.0001, 0.8333, 0.5431], ["Si", 0.9998, 0.3332, 0.5431], ["C", 0.1667, 0.5, 0.5295], ["C", 0.3333, 0.8333, 0.5295], ["C", 0.1667, 1.0, 0.5295], ["C", 0.3333, 0.3333, 0.5295], ["C", 0.5, 0.6667, 0.5295], ["C", 0.5, 0.1667, 0.5295], ["C", 0.6667, 0.5, 0.5295], ["C", 0.8333, 0.8333, 0.5295], ["C", 0.6667, 1.0, 0.5295], ["C", 0.8333, 0.3333, 0.5295], ["C", 0.0, 0.6667, 0.5295], ["C", 0.0, 0.1667, 0.5295], ["Si", 0.1667, 0.5, 0.4882], ["Si", 0.3333, 0.8333, 0.4882], ["Si", 0.1667, 1.0, 0.4882], ["Si", 0.3333, 0.3333, 0.4882], ["Si", 0.5, 0.6667, 0.4882], ["Si", 0.5, 0.1667, 0.4882], ["Si", 0.6667, 0.5, 0.4882], ["Si", 0.8333, 0.8333, 0.4882], ["Si", 0.6667, 1.0, 0.4882], ["Si", 0.8333, 0.3333, 0.4882], ["Si", 0.0, 0.6667, 0.4882], ["Si", 0.0, 0.1667, 0.4882], ["C", 0.1667, 0.6667, 0.4744], ["C", 0.3333, 0.0, 0.4744], ["C", 0.1667, 0.1667, 0.4744], ["C", 0.3333, 0.5, 0.4744], ["C", 0.5, 0.8333, 0.4744], ["C", 0.5, 0.3333, 0.4744], ["C", 0.6667, 0.6667, 0.4744], ["C", 0.8333, 0.0, 0.4744], ["C", 0.6667, 0.1667, 0.4744], ["C", 0.8333, 0.5, 0.4744], ["C", 0.0, 0.8333, 0.4744], ["C", 0.0, 0.3333, 0.4744], ["Si", 0.1667, 0.6667, 0.4332], ["Si", 0.3333, 0.0, 0.4332], ["Si", 0.1667, 0.1667, 0.4332], ["Si", 0.3333, 0.5, 0.4332], ["Si", 0.5, 0.8333, 0.4332], ["Si", 0.5, 0.3333, 0.4332], ["Si", 0.6667, 0.6667, 0.4332], ["Si", 0.8333, 0.0, 0.4332], ["Si", 0.6667, 0.1667, 0.4332], ["Si", 0.8333, 0.5, 0.4332], ["Si", 0.0, 0.8333, 0.4332], ["Si", 0.0, 0.3333, 0.4332], ["C", 1.0, 0.5, 0.4196], ["C", 0.1667, 0.8333, 0.4196], ["C", 0.0, 0.0, 0.4196], ["C", 0.1667, 0.3333, 0.4196], ["C", 0.3333, 0.6667, 0.4196], ["C", 0.3333, 0.1667, 0.4196], ["C", 0.5, 0.5, 0.4196], ["C", 0.6667, 0.8333, 0.4196], ["C", 0.5, 1.0, 0.4196], ["C", 0.6667, 0.3333, 0.4196], ["C", 0.8333, 0.6667, 0.4196], ["C", 0.8333, 0.1667, 0.4196], ["Si", 1.0, 0.5, 0.3783], ["Si", 0.1667, 0.8333, 0.3783], ["Si", 0.0, 0.0, 0.3783], ["Si", 0.1667, 0.3333, 0.3783], ["Si", 0.3333, 0.6667, 0.3783], ["Si", 0.3333, 0.1667, 0.3783], ["Si", 0.5, 0.5, 0.3783], ["Si", 0.6667, 0.8333, 0.3783], ["Si", 0.5, 1.0, 0.3783], ["Si", 0.6667, 0.3333, 0.3783], ["Si", 0.8333, 0.6667, 0.3783], ["Si", 0.8333, 0.1667, 0.3783], ["C", 0.1667, 0.6667, 0.3645], ["C", 0.3333, 0.0, 0.3645], ["C", 0.1667, 0.1667, 0.3645], ["C", 0.3333, 0.5, 0.3645], ["C", 0.5, 0.8333, 0.3645], ["C", 0.5, 0.3333, 0.3645], ["C", 0.6667, 0.6667, 0.3645], ["C", 0.8333, 0.0, 0.3645], ["C", 0.6667, 0.1667, 0.3645], ["C", 0.8333, 0.5, 0.3645], ["C", 0.0, 0.8333, 0.3645], ["C", 0.0, 0.3333, 0.3645], ["H", 0.1667, 0.6667, 0.3411], ["H", 0.3333, 0.0, 0.3411], ["H", 0.1667, 0.1667, 0.3411], ["H", 0.3333, 0.5, 0.3411], ["H", 0.5, 0.8333, 0.3411], ["H", 0.5, 0.3333, 0.3411], ["H", 0.6667, 0.6667, 0.3411], ["H", 0.8333, 0.0, 0.3411], ["H", 0.6667, 0.1667, 0.3411], ["H", 0.8333, 0.5, 0.3411], ["H", 0.0, 0.8333, 0.3411], ["H", 0.0, 0.3333, 0.3411], ["Si", 0.0001, 0.5009, 0.9985], ["Si", 0.1647, 0.8297, 0.0002], ["Si", 0.9973, 0.9983, 0.0004], ["Si", 0.1644, 0.3343, 0.0029], ["Si", 0.3329, 0.6664, 0.0007], ["Si", 0.3259, 0.1621, 0.0018], ["Si", 0.4974, 0.4977, 0.9992], ["Si", 0.6637, 0.8298, 0.9999], ["Si", 0.4994, 0.0051, 0.9983], ["Si", 0.6679, 0.3291, 0.9981], ["Si", 0.8325, 0.6649, 0.0004], ["Si", 0.8392, 0.1703, 0.9986], ["C", 0.1654, 0.6647, 0.0139], ["C", 0.331, 0.9977, 0.0137], ["C", 0.1619, 0.166, 0.015], ["C", 0.3337, 0.5003, 0.0141], ["C", 0.4993, 0.8359, 0.0129], ["C", 0.5001, 0.3308, 0.0124], ["C", 0.6646, 0.6637, 0.0134], ["C", 0.8309, 0.9995, 0.0127], ["C", 0.6692, 0.1658, 0.0125], ["C", 0.8316, 0.4971, 0.0128], ["C", 0.9997, 0.8328, 0.0136], ["C", 0.9991, 0.3352, 0.0144], ["Si", 0.166, 0.6659, 0.0549], ["Si", 0.3329, 0.999, 0.0549], ["Si", 0.1653, 0.1662, 0.0556], ["Si", 0.3337, 0.5004, 0.0552], ["Si", 0.5, 0.8345, 0.0545], ["Si", 0.5008, 0.3333, 0.0544], ["Si", 0.666, 0.6656, 0.0547], ["Si", 0.8325, 0.0002, 0.0545], ["Si", 0.6672, 0.1661, 0.0543], ["Si", 0.8328, 0.4988, 0.0544], ["Si", 0.0002, 0.8333, 0.0549], ["Si", 0.9994, 0.3339, 0.0552], ["C", 0.1667, 0.5, 0.0686], ["C", 0.3333, 0.8333, 0.0686], ["C", 0.1667, 1.0, 0.0686], ["C", 0.3333, 0.3333, 0.0686], ["C", 0.5, 0.6667, 0.0686], ["C", 0.5, 0.1667, 0.0686], ["C", 0.6667, 0.5, 0.0686], ["C", 0.8333, 0.8333, 0.0686], ["C", 0.6667, 1.0, 0.0686], ["C", 0.8333, 0.3333, 0.0686], ["C", 0.0, 0.6667, 0.0686], ["C", 0.0, 0.1667, 0.0686], ["Si", 0.1667, 0.5, 0.1099], ["Si", 0.3333, 0.8333, 0.1099], ["Si", 0.1667, 1.0, 0.1099], ["Si", 0.3333, 0.3333, 0.1099], ["Si", 0.5, 0.6667, 0.1099], ["Si", 0.5, 0.1667, 0.1099], ["Si", 0.6667, 0.5, 0.1099], ["Si", 0.8333, 0.8333, 0.1099], ["Si", 0.6667, 1.0, 0.1099], ["Si", 0.8333, 0.3333, 0.1099], ["Si", 0.0, 0.6667, 0.1099], ["Si", 0.0, 0.1667, 0.1099], ["C", 0.1667, 0.6667, 0.1237], ["C", 0.3333, 0.0, 0.1237], ["C", 0.1667, 0.1667, 0.1237], ["C", 0.3333, 0.5, 0.1237], ["C", 0.5, 0.8333, 0.1237], ["C", 0.5, 0.3333, 0.1237], ["C", 0.6667, 0.6667, 0.1237], ["C", 0.8333, 0.0, 0.1237], ["C", 0.6667, 0.1667, 0.1237], ["C", 0.8333, 0.5, 0.1237], ["C", 0.0, 0.8333, 0.1237], ["C", 0.0, 0.3333, 0.1237], ["Si", 0.1667, 0.6667, 0.1649], ["Si", 0.3333, 0.0, 0.1649], ["Si", 0.1667, 0.1667, 0.1649], ["Si", 0.3333, 0.5, 0.1649], ["Si", 0.5, 0.8333, 0.1649], ["Si", 0.5, 0.3333, 0.1649], ["Si", 0.6667, 0.6667, 0.1649], ["Si", 0.8333, 0.0, 0.1649], ["Si", 0.6667, 0.1667, 0.1649], ["Si", 0.8333, 0.5, 0.1649], ["Si", 0.0, 0.8333, 0.1649], ["Si", 0.0, 0.3333, 0.1649], ["C", 1.0, 0.5, 0.1785], ["C", 0.1667, 0.8333, 0.1785], ["C", 0.0, 0.0, 0.1785], ["C", 0.1667, 0.3333, 0.1785], ["C", 0.3333, 0.6667, 0.1785], ["C", 0.3333, 0.1667, 0.1785], ["C", 0.5, 0.5, 0.1785], ["C", 0.6667, 0.8333, 0.1785], ["C", 0.5, 1.0, 0.1785], ["C", 0.6667, 0.3333, 0.1785], ["C", 0.8333, 0.6667, 0.1785], ["C", 0.8333, 0.1667, 0.1785], ["Si", 1.0, 0.5, 0.2198], ["Si", 0.1667, 0.8333, 0.2198], ["Si", 0.0, 0.0, 0.2198], ["Si", 0.1667, 0.3333, 0.2198], ["Si", 0.3333, 0.6667, 0.2198], ["Si", 0.3333, 0.1667, 0.2198], ["Si", 0.5, 0.5, 0.2198], ["Si", 0.6667, 0.8333, 0.2198], ["Si", 0.5, 1.0, 0.2198], ["Si", 0.6667, 0.3333, 0.2198], ["Si", 0.8333, 0.6667, 0.2198], ["Si", 0.8333, 0.1667, 0.2198], ["C", 0.1667, 0.6667, 0.2336], ["C", 0.3333, 0.0, 0.2336], ["C", 0.1667, 0.1667, 0.2336], ["C", 0.3333, 0.5, 0.2336], ["C", 0.5, 0.8333, 0.2336], ["C", 0.5, 0.3333, 0.2336], ["C", 0.6667, 0.6667, 0.2336], ["C", 0.8333, 0.0, 0.2336], ["C", 0.6667, 0.1667, 0.2336], ["C", 0.8333, 0.5, 0.2336], ["C", 0.0, 0.8333, 0.2336], ["C", 0.0, 0.3333, 0.2336], ["H", 0.1667, 0.6667, 0.2569], ["H", 0.3333, 0.0, 0.2569], ["H", 0.1667, 0.1667, 0.2569], ["H", 0.3333, 0.5, 0.2569], ["H", 0.5, 0.8333, 0.2569], ["H", 0.5, 0.3333, 0.2569], ["H", 0.6667, 0.6667, 0.2569], ["H", 0.8333, 0.0, 0.2569], ["H", 0.6667, 0.1667, 0.2569], ["H", 0.8333, 0.5, 0.2569], ["H", 0.0, 0.8333, 0.2569], ["H", 0.0, 0.3333, 0.2569], ["Si", 0.3118, 0.7544, 0.8306], ["O", 0.8272, 0.6652, 0.6338], ["O", 0.2074, 0.0433, 0.8136], ["O", 0.1624, 0.8339, 0.6342], ["O", 0.4384, 0.8883, 0.8491], ["Si", 0.0552, 0.0554, 0.7084], ["Zr", 0.3393, 0.8216, 0.94], ["O", 0.8415, 0.6627, 0.9651], ["O", 0.7621, 0.899, 0.7604], ["O", 0.8568, 0.4411, 0.7353], ["O", 0.8257, 0.7668, 0.8638], ["O", 0.6088, 0.6155, 0.7432], ["Zr", 0.5937, 0.9649, 0.8792], ["O", 0.0139, 0.4912, 0.8001], ["O", 0.039, 0.1729, 0.6862], ["O", 0.2637, 0.813, 0.8026], ["Zr", 0.2098, 0.9328, 0.7792], ["O", 0.3549, 0.537, 0.7204], ["O", 0.2861, 0.392, 0.8472], ["O", 0.161, 0.6288, 0.7424], ["O", 0.5336, 0.8017, 0.7178], ["O", 0.3073, 0.8245, 0.6811], ["O", 0.6685, 0.3435, 0.6342], ["O", 0.3371, 0.6733, 0.9647], ["O", 0.4728, 0.2532, 0.9284], ["Zr", 0.8425, 0.9777, 0.6616], ["O", 0.1522, 0.5179, 0.689], ["O", 0.1892, 0.7378, 0.9068], ["O", 0.3601, 0.3673, 0.8988], ["N", 0.1559, 0.9957, 0.6939], ["O", 0.6733, 0.4014, 0.6901], ["Si", 0.5685, 0.1742, 0.9391], ["Zr", 0.1246, 0.414, 0.8207], ["Zr", 0.1189, 0.6718, 0.6641], ["O", 0.4824, 0.1241, 0.6957], ["Si", 0.7822, 0.6151, 0.8802], ["O", 0.9397, 0.6104, 0.6875], ["Zr", 0.6459, 0.7516, 0.9242], ["O", 0.5532, 0.7078, 0.8763], ["N", 0.6857, 0.0098, 0.6808], ["Si", 0.1828, 0.0187, 0.8483], ["N", 0.5042, 0.0075, 0.6378], ["Si", 0.5006, 0.1347, 0.7319], ["O", 0.5926, 0.6041, 0.8058], ["O", 0.1576, 0.3407, 0.9659], ["Si", 0.9916, 0.9817, 0.9303], ["O", 0.5148, 0.8466, 0.9153], ["O", 0.1351, 0.8579, 0.8591], ["Si", 0.5256, 0.6462, 0.7167], ["Si", 0.1957, 0.5214, 0.7241], ["Si", 0.1005, 0.7078, 0.8758], ["N", 0.4885, 0.0196, 0.9601], ["Zr", 0.1365, 0.2754, 0.882], ["O", 0.7225, 0.6153, 0.9131], ["Zr", 0.7142, 0.9854, 0.7267], ["O", 0.0973, 0.1161, 0.7426], ["O", 0.3291, 0.3483, 0.7678], ["N", 0.8595, 0.3168, 0.6846], ["O", 0.7673, 0.5477, 0.7792], ["O", 0.1692, 0.3381, 0.6323], ["Si", 0.8385, 0.4459, 0.7008], ["O", 0.6341, 0.479, 0.8639], ["Zr", 0.9693, 0.5726, 0.7667], ["O", 0.6294, 0.1022, 0.7398], ["Zr", 0.3188, 0.3106, 0.9416], ["O", 0.0209, 0.5016, 0.6343], ["Zr", 0.0379, 0.3322, 0.6632], ["O", 0.6545, 0.8094, 0.9647], ["O", 0.8732, 0.8943, 0.8157], ["O", 0.1174, 0.1382, 0.9175], ["O", 0.173, 0.6467, 0.8521], ["O", 0.5945, 0.6404, 0.6857], ["Zr", 0.2989, 0.017, 0.6661], ["O", 0.0824, 0.2581, 0.792], ["N", 0.0056, 0.4962, 0.9603], ["O", 0.1649, 0.8111, 0.9642], ["O", 0.9908, 0.9982, 0.9651], ["O", 0.0134, 0.3063, 0.8545], ["N", 0.5949, 0.1464, 0.9017], ["O", 0.505, 0.493, 0.6327], ["O", 0.0268, 0.8588, 0.9209], ["Zr", 0.5474, 0.4442, 0.7688], ["O", 0.8521, 0.1693, 0.6352], ["Zr", 0.9697, 0.6585, 0.9346], ["O", 0.7744, 0.9928, 0.8596], ["Zr", 0.4862, 0.5717, 0.8441], ["O", 0.4748, 0.4852, 0.9633], ["O", 0.8759, 0.2004, 0.9627], ["Zr", 0.663, 0.1928, 0.6662], ["O", 0.3308, 0.1596, 0.6342], ["O", 0.0654, 0.3547, 0.9153], ["O", 0.6665, 0.8372, 0.6344], ["O", 0.5421, 0.2916, 0.745], ["O", 0.8295, 0.9322, 0.9169], ["Si", 0.1568, 0.2705, 0.7606], ["Zr", 0.5005, 0.2792, 0.8855], ["O", 0.9888, 0.9951, 0.6326], ["Zr", 0.4913, 0.8408, 0.6624], ["O", 0.0478, 0.0479, 0.8587], ["Si", 0.017, 0.3503, 0.949], ["O", 0.6728, 0.3081, 0.962], ["O", 0.351, 0.6316, 0.8204], ["O", 0.3299, 0.1365, 0.8642], ["O", 0.1087, 0.3615, 0.739], ["N", 0.9286, 0.598, 0.8866], ["O", 0.3345, 0.6801, 0.6348], ["Si", 0.8728, 0.9246, 0.8499], ["O", 0.8768, 0.9368, 0.7053], ["Zr", 0.7905, 0.7606, 0.7826], ["Zr", 0.6634, 0.5314, 0.6588], ["O", 0.3527, 0.0202, 0.7485], ["O", 0.2963, 0.1536, 0.9671], ["O", 0.0038, 0.7887, 0.77]]}, "definitions": "The barrier for holes is the channel's valence edge less the insulator's, and that for electrons is the insulator's conduction edge less the channel's. By our own rule, the glass's valence edge passes over one filled level for every 20 anions, which in oxides usually puts it 0.2 to 0.7 eV under the highest, and with nitrogen can put it further. Its conduction edge passes over up to as many empty levels that are spread over fewer than ten atoms.", "run_times": ["r²SCAN and HSE06 on the channel's crystal (8 atoms): 8 s on 16 vCPUs (Intel Xeon).", "melt, quench and vibrations of the glass with PET-MAD, 6 runs (102 atoms): 2,587 to 2,703 s each on 4 vCPUs (AMD EPYC).", "r²SCAN relaxation of the glass in the DFT code, 6 runs (102 atoms): 166 to 780 s each on 16 vCPUs (AMD EPYC, Intel Xeon).", "levels of the glass in the DFT code, once with HSE06 and twice with dielectric-dependent PBE0, 6 runs (102 atoms): 200 to 334 s each on 16 vCPUs (AMD EPYC, Intel Xeon).", "melt and quench of the insulator on the channel with PET-MAD, 10 runs (281 atoms): 1,147 to 3,173 s each on 16 vCPUs (AMD EPYC).", "r²SCAN relaxation of the stack in the DFT code, 10 runs (377 atoms): 172 to 759 s each on 16 vCPUs (AMD EPYC, Intel Xeon)."]}